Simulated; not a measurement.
{"formula": "Fr2Na3Br5", "space_group": "C2/m", "property": "band gap", "method": {"name": "HSE06, without phonons or spin–orbit coupling, but for the values that name the coupling", "program": "dft"}, "notes": ["The change that spin–orbit coupling makes to the gap is from HSE06 made self-consistent with it.", "Coordinates of k are in the reciprocal axes of the conventional cell.", "The remaining notes are on the crystal's structure and ground state.", "Nearly all the compounds of Fr from which the hull is built are copies of like elements' compounds, so a missing competing phase is likelier than usual."], "values": {"band_gap_eV": 4.96, "gap_type": "direct", "valence_top_at": "Γ", "conduction_bottom_at": "Γ", "least_direct_gap_eV": 4.96, "band_gap_with_spin_orbit_eV": 4.81, "least_direct_gap_with_spin_orbit_eV": 4.81}, "structure": {"cell": {"a": 16.142, "b": 4.633, "c": 11.408, "beta": 124.78}, "sites": [["Fr", "4i", 0.1761, 0, 0.7722], ["Na", "2a", 0, 0, 0], ["Na", "4i", 0.3835, 0, 0.6198], ["Br", "2d", 0, 0.5, 0.5], ["Br", "4i", 0.1879, 0, 0.3178], ["Br", "4i", 0.4286, 0, 0.0918]], "relaxed_in": "r²SCAN+rVV10", "starting_structure": "a guess, made by putting other elements into another crystal's structure, with its cell estimated from like compounds, by learned potentials and a fit to DFT's volumes"}, "ground_state": {"method": "r²SCAN+rVV10", "program": "dft", "energy_above_hull_meV_per_atom": 46, "band_gap_eV": 4.34, "band_gap_with_spin_orbit_eV": 4.22, "magnetic_order": "none"}, "notes_on_the_results": {"notes": ["The valence bands are as high at the zone-boundary point k = (1, 0, 0), to within 0.01 eV."], "on_the_method": {"known_error": "In our tests on ten ionic halides to which it gave 4 to 6 eV, HSE06 was 1.1 to 2.6 eV narrower than the measured band gap."}}, "run_times": {"this_property": ["HSE06 single point with band energies (10 atoms, 24 k-points, bands at 4 k-points): 10 s on 16 vCPUs (Intel Xeon).", "HSE06 single point (10 atoms, 16 k-points): 11 s on 16 vCPUs (Intel Xeon).", "HSE06+SOC single point (10 atoms, 16 k-points): 3.9 min on 32 vCPUs (Intel Xeon).", "Together these used 2.2 vCPU-hours."]}}